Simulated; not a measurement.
{"formula": "BaCrF4", "space_group": "I4/mcm", "property": "refractive index and optical absorption", "method": {"name": "r²SCAN+U by independent particles, moved to HSE06's gap, without excitons, local fields, phonons or spin–orbit coupling", "program": "dft", "known_error": "We have no test on magnets, and in our tests on 54 other crystals with direct gaps over 1.2 eV, it missed the refractive index measured below the gap by 3% on average."}, "notes": ["In a magnet one shift for all transitions is crude, and those within an ion's own shell, which colour many such crystals, are missing.", "The onsets share the error of HSE06's gap. In our tests on 44 magnetic insulators of 3d metals, HSE06 missed the measured gap, mostly an edge of absorption, by 0.7 eV on average, and was usually too wide.", "Coordinates of k are in the reciprocal axes of the conventional cell.", "The remaining notes are on the crystal's structure and ground state.", "In our tests on five chlorides and bromides, the gap in r²SCAN with a U was up to 1.5 eV too narrow. We have tested no fluoride, whose gap may be several eV too narrow.", "r²SCAN+U can choose the wrong magnetic order, or give one to a crystal that really has none."], "caution": "The crystal's structure or ground state is in some doubt; see the notes after the results.", "structure": {"cell": {"a": 6.016, "c": 11.216}, "sites": [["Ba", "4a", 0, 0, 0.25], ["Cr", "4d", 0, 0.5, 0], ["F", "16l", 0.1654, 0.6654, 0.122]], "relaxed_in": "r²SCAN+U (U = 1 eV on Cr)", "starting_structure": "a guess, made by putting other elements into another crystal's structure, and relaxing or resizing it with learned potentials"}, "values": {"refractive_index_at_long_wavelengths": 1.51, "electronic_permittivity": 2.29, "refractive_index_at_589_nm": 1.52, "refractive_index_at_589_nm_by_polarisation": {"across c": 1.53, "along c": 1.52}, "birefringence_at_long_wavelengths": 0.008, "birefringence_at_589_nm": 0.01, "abbe_number": 70, "onset_of_direct_absorption_at_1_per_μm_eV": 5.51, "onset_above_band_gap_eV": 1.24, "onset_of_direct_absorption_at_10_per_μm_eV": 6.76, "direct_absorption_at_589_nm_per_μm": 0, "efficiency_of_an_ideal_solar_cell_0.5_μm_thick_by_direct_absorption_percent": 0.0}, "ground_state": {"method": "r²SCAN+U", "program": "dft", "energy_above_hull_meV_per_atom": 50, "magnetic_order": "ferromagnetic", "kind_of_order_is_decided_in_this_method": false}, "notes_on_the_results": {"notes": ["Every transition is moved up by 1.60 eV, which makes the least direct gap 5.02 eV, as in HSE06. The band gap in HSE06 is 4.27 eV, and without a phonon or the flip of a spin nothing is absorbed between the two.", "The transition across r²SCAN+U's least direct gap, at the zone-boundary point k = (0.5, 0.5, 0), is forbidden or nearly so: its Kane energy 2|p|²/m is under 0.01 eV. No transition at that point up to 3.0 eV higher has a mean Kane energy of 1 eV.", "Direct absorption that is under 1 per μm, but can still matter in a thick piece, begins at the least direct gap of 5.02 eV.", "The polarisations' onsets lie close together: their spread, from where one reaches 1 per μm to where all do, is 0.06 eV.", "Up to 12 eV, the mean ε₂, smoothed, has peaks of 0.50 at 6.9 eV and 2.0 at 10.4 eV.", "The remaining notes are on the crystal's structure and ground state.", "The lowest calculated mixture of competing phases rests on the fitted energy of Cr, with which that metal's compounds are usually off by 0.1 eV for each of its atoms, and seldom by over 0.3. Alloys and other metal-rich compounds of Cr are left out in r²SCAN+U, and one of them might lower the mixture.", "The magnetic order is undecided, since the lowest states are too close to rank with confidence.", "The gap depends on the order: in r²SCAN+U and on the same k-points, another state, with opposed spins and no net moment, has a gap that is 0.21 eV wider."]}, "run_times": {"this_property": ["HSE06 single point with band energies (12 atoms, 3×3×3 k-mesh, bands at 5 k-points, spin-polarised): 27 s on 16 vCPUs (AMD EPYC).", "r²SCAN+U single point with independent-particle optics, 2 runs (12 atoms, 6×6×6 k-mesh, spin-polarised): 73 s (1 k-point for the optics, 41 empty bands) and 15 min (62 empty bands) on 4 vCPUs (AMD EPYC).", "Together these used 74 vCPU-minutes."]}}